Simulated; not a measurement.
{"formula": "La2Pt3AuGe4", "space_group": "P-4m2", "property": "orbital make-up of the electronic states", "method": {"name": "r²SCAN, with Löwdin's projections of the states", "program": "our DFT code", "known_error": "In our tests on 61 crystals, our DFT code and VASP agreed within 0.05 eV on a centre and 1 point on a share nine times in ten, but another choice of orbitals often changes a share by 10 to 60% of itself, and typically moves a centre by 0.1 eV, or by 0.3 for an early metal's d and 0.7 for a metal's p."}, "notes": ["Our DFT code projects the states on free atoms' orbitals, made orthogonal by Löwdin's method, and our own script averages over energy, so counts and shares are approximate.", "A shell's centre is the mean energy of the middle 80% of its filled states, over all its element's atoms, and its marks are the means around their 10% and 90% points. Its count includes its share of the bonds, so a formally empty shell has one too.", "Energies are from the Fermi level, and states are counted down to −12 eV, or −17 for La 5d, Ge 4s and Ge 4p. A shell may have gaps between its marks, so its centre is a mean and needn't be a level. Weight in a distant band can pull a mark far out, and the centre too.", "Densities of states are of both spins, and are converged to about 5%, except beside narrow peaks and in dips. Those at the Fermi level are averaged over about 0.1 eV, so beside a steep edge they take in its tail.", "The rest of the states lies in shells that aren't named, such as most elements' outer s, or in no orbital, as between the atoms. Most metals' empty p shells aren't projected on, so their neighbours' counts and shares take in part of that weight.", "The d shell of La is wide enough to take in part of the neighbours' states, so its weight in the filled states and at the Fermi level can be too high.", "The f shell of La is empty in the free atom, so its count is mixed in from other states, and its weight in the filled states and at the Fermi level depends much on the projection.", "These states are calculated without spin–orbit coupling, which would split Au 5d and Pt 5d."], "values": {"filled_shells": {"La 5d": {"electrons_per_atom": 2.2, "centre_eV": -2.74, "lower_mark_eV": -8.2, "upper_mark_eV": -0.3}, "La 4f": {"electrons_per_atom": 0.2, "centre_eV": -2.07, "lower_mark_eV": -5.8, "upper_mark_eV": -0.2}, "Pt 5d": {"electrons_per_atom": 8.9, "centre_eV": -3.86, "lower_mark_eV": -5.8, "upper_mark_eV": -1.9}, "Au 5d": {"electrons_per_atom": 9.5, "centre_eV": -5.19, "lower_mark_eV": -6.3, "upper_mark_eV": -3.2}, "Ge 4s": {"electrons_per_atom": 1.4, "centre_eV": -9.09, "lower_mark_eV": -10.9, "upper_mark_eV": -2.7}, "Ge 4p": {"electrons_per_atom": 2.8, "centre_eV": -3.64, "lower_mark_eV": -6.5, "upper_mark_eV": -0.7}}, "states_at_the_fermi_level_per_eV_per_atom": 0.45, "mean_states_per_eV_per_atom_in_ranges_from_the_fermi_level": {"−1.5 to 0 eV": 0.54, "−0.3 to 0 eV": 0.47, "0 to 0.3 eV": 0.39, "0 to 1.5 eV": 0.32}, "shares_at_the_fermi_level_percent": {"Ge 4p": 31, "La 5d": 28, "Pt 5d": 19, "Ge 4s": 7, "La 4f": 5, "Au 5d": 3, "the rest": 8}, "states_at_the_fermi_level_per_eV_per_atom_of_its_element": {"La 5d": 0.63, "La 4f": 0.11, "Pt 5d": 0.29, "Au 5d": 0.13, "Ge 4s": 0.077, "Ge 4p": 0.35}}, "structure": {"cell": {"a": 4.44, "c": 10.039}, "sites": [["La", "2g", 0, 0.5, 0.2543], ["Pt", "1a", 0, 0, 0], ["Pt", "2g", 0, 0.5, 0.6172], ["Au", "1b", 0.5, 0.5, 0], ["Ge", "1c", 0.5, 0.5, 0.5], ["Ge", "1d", 0, 0, 0.5], ["Ge", "2g", 0, 0.5, 0.8648]], "relaxed_in": "r²SCAN", "starting_structure": "a calculated one from the Alexandria database"}, "ground_state": {"method": "r²SCAN", "program": "our DFT code", "energy_above_hull_meV_per_atom": 17, "magnetic_order": "none"}, "notes_on_the_results": {"notes": ["Within 1.5 eV of the Fermi level the density of states, per eV and atom and averaged over about 0.1 eV, is highest (0.73) at −1.20 eV. It stays above half of that from −2.33 to +0.18 eV, which reaches beyond those 1.5 eV. Within 1.5 eV of the Fermi level it is lowest (0.23) at +1.15 eV."]}, "run_times": {"this_property": ["Our DFT code, r²SCAN single point with density of states (10 atoms, 256 k-points, 1,575-point k-mesh for the density of states): 39 s on 16 vCPUs (AMD EPYC)."]}}